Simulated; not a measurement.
{"material": "amorphous Ge₄₆Te₅₄ oxide", "family": "optical oxide films and glasses", "design": {"base": "Te", "second": "Ge", "second_percent": 46, "third": null, "third_percent": 0, "fourth": null, "fourth_percent": 0}, "nominal_atomic_percent": {"Ge": 15.33, "O": 66.67, "Te": 18.0}, "method": "The learned potential PET-MAD-S 1.6 cooled 6 melts of about 100 atoms (starting temperature 3200 to 3700 K) at 70 to 81 K/ps, with its pressure corrected to DFT's, to 45% of their starting temperature, and then to 300 K in a few ps. r²SCAN+rVV10 then relaxed each glass's atoms and volume at 0 K. Springs kept the hot anions from pairing. So fast a quench leaves more disorder than a real glass has, and the composition may really crystallise or unmix. VASP then calculated the cells in r²SCAN+rVV10 at one k-point, without spin. A cell counts as relaxed if no force is over 0.15 eV/Å. A learned potential proposes how the ions follow a strain or a field, and directions in which it slides are pinned. That can leave one cell's modulus a fifth too high. The moduli are Voigt's averages, an upper bound. Neighbours are counted within 1.32 times the cation's usual distance to its three nearest anions, and their means are over the cations. The mean bond length averages each kind of bond's median. The formation energy is from the elements' crystals and molecules, whose runs had their own cutoff and k-meshes, with no correction. The electrons' responses are plain r²SCAN's. The spectrum is of independent electrons on a finer mesh, with the empty bands raised by HSE06's shift. Tauc's line is fitted where α is 30,000 to 200,000 per cm, and no gap is given where it ends well below the cells' lowest transitions. The index is at 633 nm, from ε∞ in a finite field, with that spectrum's dispersion.", "check_against_measurements": {"summary": "Against measurements on dense films and bulk glasses of oxides and oxynitrides, this method's mean error, and its root-mean-square error in a change, were: density 1% low and 5% (45 cases); Young's modulus 18% low and 21% (29 cases); index 1% high and 3% (34 cases); dielectric constant κ 3% low and 37% (76 cases); Tauc gap 13% low and 23% (31 cases, and 1 with no value). Over amorphous materials of all sorts, they were 1% high and 2% for 50 bond lengths, and 1% high and 13% for 53 coordination numbers. No formation energy or thermal conductivity was compared.", "properties": {"density": {"bar": "met", "least_change_taken_as_resolved": "12%"}, "Young's modulus": {"bar": "missed, with an error in a change of 21% (23% among films), against a bar of 11% and 64% for predicting no change", "least_change_taken_as_resolved": "26%"}, "refractive index": {"bar": "missed, with an error in a change of 4.1% among films, against a bar of 3.5% and 19% for predicting no change", "least_change_taken_as_resolved": "7%"}, "dielectric constant κ": {"bar": "missed, with an error in a change of 37% (45% among films), against a bar of 15% and 90% for predicting no change", "least_change_taken_as_resolved": "57%"}, "Tauc gap": {"bar": "missed, with an error in a change of 23%, against a bar of 9% and 39% for predicting no change", "least_change_taken_as_resolved": "26%"}, "mean bond length": {"bar": "missed, with an error in a change of 2.7% among films, against a bar of 2% and 22% for predicting no change", "least_change_taken_as_resolved": "4%"}, "mean coordination number": {"bar": "missed, with an error in a change of 13% (15% among films), against a bar of 10% and 69% for predicting no change", "least_change_taken_as_resolved": "17%"}}}, "density_g_per_cm3": {"mean": 4.966, "standard_error": 0.039, "cells": 6}, "youngs_modulus_gpa": {"mean": 47.841, "standard_error": 2.517, "cells": 6}, "refractive_index": {"mean": 1.965, "standard_error": 0.011, "cells": 4}, "static_dielectric_constant": {"mean": 12.828, "standard_error": 0.563, "cells": 4}, "tauc_gap_ev": {"mean": 3.872, "standard_error": 0.078, "cells": 4}, "mean_coordination": {"mean": 4.125, "standard_error": 0.009, "cells": 6}, "mean_bond_length_angstrom": {"mean": 1.864, "standard_error": 0.003, "cells": 6}, "formation_energy_ev_per_atom": {"mean": -1.368, "standard_error": 0.006, "cells": 6}, "reuss_lower_bound_on_youngs_modulus_gpa": 38.094, "neighbours": {"Ge": {"O": {"number": 4.348, "median_distance_angstrom": 1.775}}, "O": {"Ge": {"number": 1.0, "median_distance_angstrom": 1.775}, "Te": {"number": 1.062, "median_distance_angstrom": 1.949}}, "Te": {"O": {"number": 3.935, "median_distance_angstrom": 1.949}}}, "spectrum": {"note": "Near and below the gap it includes the defect states that so fast a quench leaves.", "photon_energy_ev": [2.9, 3.4, 3.9, 4.4, 4.9, 5.4, 5.9, 6.4, 6.9], "epsilon_2": [0.0, 0.002, 0.074, 0.345, 1.152, 2.269, 3.38, 3.955, 4.205]}, "notes_on_the_results": {"remarks": ["HSE06's highest filled and lowest empty levels at Γ, which may be a defect's, lie 3.47, 3.97, 4.15, 3.98 eV apart in the cells. It puts the six levels on each side of the gap 0.96 eV further apart, on average, than r²SCAN does.", "Tauc's line is fitted to the cells' mean r²SCAN spectrum of independent electrons, raised by that much, where α is 30,000 to 200,000 cm⁻¹. α first reaches 10,000 cm⁻¹ at 4.10 eV and 100,000 cm⁻¹ at 4.80 eV.", "The cells' own indices are 1.988, 1.965, 1.937, 1.969, and those cells' mean density is 4.923 g/cm³."]}, "run_times": ["melt and quench on the learned potential PET-MAD-S 1.6 (with VASP's single points, to correct its pressure), 6 runs (99 to 102 atoms): 7,467 to 15,627 s each on 4 vCPUs (AMD EPYC).", "r²SCAN+rVV10 relaxation in VASP, 6 runs (99 to 102 atoms): 742 to 2,807 s each on 16 vCPUs (AMD EPYC, Intel Xeon).", "r²SCAN response to a field in VASP, 4 runs (99 to 102 atoms): 925 to 3,418 s each on 16 vCPUs (AMD EPYC, Intel Xeon).", "r²SCAN response to a field in VASP (again, by damped steps, as the Born charges had missed their sum rule), 2 runs (99 atoms): 4,081 to 5,340 s each on 16 vCPUs (AMD EPYC).", "r²SCAN+rVV10 force constants in VASP, 4 runs (99 to 102 atoms): 868 to 1,485 s each on 16 vCPUs (AMD EPYC, Intel Xeon).", "r²SCAN+rVV10 elastic constants in VASP, 6 runs (99 to 102 atoms): 1,351 to 2,313 s each on 16 vCPUs (AMD EPYC, Intel Xeon).", "HSE06 levels in VASP, 4 runs (99 to 102 atoms): 236 to 405 s each on 16 vCPUs (AMD EPYC, Intel Xeon).", "r²SCAN optical spectrum in VASP, 4 runs (99 to 102 atoms): 510 to 760 s each on 16 vCPUs (Intel Xeon)."]}